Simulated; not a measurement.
{"formula": "MgPSe2S", "space_group": "C2/m", "property": "spin–orbit splittings at the band edges", "method": {"name": "r²SCAN with spin–orbit coupling", "program": "dft", "known_error": "In our tests on 11 semiconductors with no atom heavier than tellurium, r²SCAN's split-off energies were typically 5% under the measured ones (in Carrier and Wei, arXiv:cond-mat/0403409), while its gaps are usually too narrow, and its spin splittings have had only one test against measurement (Sakano et al., arXiv:1205.3005)."}, "notes": ["The bands, and so the gap, were made self-consistent with spin–orbit coupling, with no atom moved.", "The crystal has an inversion, which with time reversal keeps every level twofold, so no band's spins are split.", "Coordinates of k are in the reciprocal axes of the conventional cell.", "The remaining notes are on the crystal's structure and ground state.", "The gap in r²SCAN+rVV10 is typically 20 to 30% too narrow, by our tests."], "values": {"r²SCAN_gap_without_the_coupling_eV": 2.56, "r²SCAN_gap_with_the_coupling_eV": 2.54, "valence_top_at": "near k = (0.27, 0.98, −0.25)", "conduction_bottom_at": "near k = (0.68, 0.01, −0.49)", "valence_spin_splitting_meV": 0, "valence_spin_splitting_coefficient_α_eV_Å": 0, "conduction_spin_splitting_meV": 0, "conduction_spin_splitting_coefficient_α_eV_Å": 0}, "structure": {"cell": {"a": 6.226, "b": 10.993, "c": 6.979, "beta": 105.9}, "sites": [["Mg", "4g", 0, 0.1645, 0], ["P", "4i", 0.4583, 0, 0.8356], ["Se", "8j", 0.2405, 0.3353, 0.259], ["S", "4i", 0.2449, 0, 0.2342]], "relaxed_in": "r²SCAN+rVV10", "starting_structure": "a calculated one, made by putting other elements into a structure from the Materials Project or the Crystallography Open Database and relaxing it with the learned potential PET-OMat"}, "ground_state": {"method": "r²SCAN+rVV10", "program": "dft", "energy_above_hull_meV_per_atom": 3, "magnetic_order": "none"}, "notes_on_the_results": {"notes": ["Without the coupling, neither edge is a threefold level that lies clear of the other bands, so no split-off energy is given."]}, "run_times": {"this_property": ["r²SCAN single point, 2 runs (10 atoms): 6 s (45 k-points) and 16 s (180 k-points) on 4 vCPUs (AMD EPYC).", "r²SCAN single point with band energies, 5 runs (10 atoms, 45 k-points): from 6 s (bands at 10 k-points) to 18 s (bands at 70 k-points) on 4 vCPUs (AMD EPYC), summing to 64 s.", "r²SCAN+SOC single point with band energies (10 atoms, 45 k-points, with a search for the band edges over many further k-points): 12 s on 16 vCPUs (AMD EPYC).", "Together these used 8.9 vCPU-minutes."]}}